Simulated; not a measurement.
{"formula": "Cu2WO4", "space_group": "P-1", "property": "Seebeck coefficient against doping and temperature", "of": {"carriers": "holes"}, "method": {"name": "Boltzmann equation at a constant relaxation time, on HSE06's bands with spin–orbit coupling, as our own script fitted them to its levels and r²SCAN's", "program": "The DFT code and BoltzTraP2 26.3.1", "known_error": "In our only tests with gaps over 1 eV in r²SCAN, on three oxides and TiCoSb, whose gaps reach 2.2 eV, it fell short of all 14 measured coefficients, typically by a third."}, "notes": ["BoltzTraP2 interpolated the bands from 113 k-points that symmetry leaves distinct, and misses further points near the edges by about 2 meV.", "Each mass is that of one parabolic band with as many holes and the same conductivity or Seebeck coefficient.", "The values without an axis are for grains of all orientations side by side. In so low a symmetry the axes are the conductivity's principal ones, which are found anew at each doping and temperature.", "While one sign of carrier conducts, the coefficient depends on how the relaxation time changes with energy, and not on its length. The second set of values has scattering in proportion to the density of states, which in doped crystals missed measurements by more, nearly always falling short, and sometimes had the wrong sign.", "The highest power factor is sought among the dopings of 10¹⁷ to 10²¹ per cm³ that give the coefficient the carriers' own sign, and leave the Fermi level within 0.5 eV of the gap.", "Doping only moves the Fermi level in the static crystal's bands, which is crude at 10²¹ per cm³. Phonon drag and polarons are left out, and whether the crystal can be so doped or so heated isn't calculated.", "The remaining notes are on the crystal's structure and ground state.", "r²SCAN binds monovalent Cu in oxides too weakly against divalent Cu and the metal, by about 0.1 eV for each Cu atom in our test against measurement. So it makes Cu₂O unstable against CuO and Cu, though the real one is stable.", "r²SCAN puts Cu's and Ag's filled d levels too high, so such a compound's gap is typically 0.8 to 1.5 eV too narrow, and can close."], "caution": "Some of these results are doubtful; see the notes after them.", "structure": {"cell": {"a": 5.861, "b": 7.891, "c": 8.141, "alpha": 110.18, "beta": 95.09, "gamma": 92.99}, "sites": [["Cu", "1a", 0, 0, 0], ["Cu", "1b", 0, 0, 0.5], ["Cu", "2i", 0.1282, 0.3616, 0.048], ["Cu", "2i", 0.1429, 0.2423, 0.3368], ["Cu", "2i", 0.2192, 0.7041, 0.4012], ["W", "2i", 0.3476, 0.638, 0.7748], ["W", "2i", 0.4913, 0.072, 0.82], ["O", "2i", 0.1342, 0.6644, 0.6026], ["O", "2i", 0.139, 0.5417, 0.8756], ["O", "2i", 0.2494, 0.0651, 0.6695], ["O", "2i", 0.28, 0.8216, 0.2472], ["O", "2i", 0.2921, 0.9226, 0.9488], ["O", "2i", 0.4196, 0.287, 0.0085], ["O", "2i", 0.4341, 0.1735, 0.2867], ["O", "2i", 0.4891, 0.4537, 0.6582]], "relaxed_in": "r²SCAN", "starting_structure": "a calculated one from the Open Quantum Materials Database"}, "values": {"net_doping_per_cm3": [1e+18, 1e+19, 1e+20, 1e+21], "seebeck_coefficient_microvolt_per_K": {"300 K": [729, 531, 332, 130], "600 K": [760, 562, 363, 158], "900 K": [788, 590, 391, 191]}, "seebeck_coefficient_with_scattering_by_density_of_states_microvolt_per_K": {"300 K": [686, 488, 292, 114], "600 K": [758, 559, 361, 165], "900 K": [790, 592, 394, 196]}, "seebeck_coefficient_by_axis_microvolt_per_K": {"best conducting": {"300 K": [721, 523, 325, 124], "600 K": [753, 554, 355, 150], "900 K": [777, 578, 379, 178]}, "second": {"300 K": [744, 545, 347, 142], "600 K": [771, 572, 373, 168], "900 K": [799, 600, 402, 201]}, "third": {"300 K": [733, 534, 335, 128], "600 K": [766, 568, 369, 167], "900 K": [804, 606, 408, 211]}}, "conductivity_over_relaxation_time_1e18_per_ohm_m_s": {"300 K": [0.0031, 0.031, 0.31, 2.6], "600 K": [0.0018, 0.018, 0.18, 1.6], "900 K": [0.0013, 0.013, 0.13, 1.2]}, "conductivity_over_relaxation_time_by_axis_1e18_per_ohm_m_s": {"best conducting": {"300 K": [0.0054, 0.054, 0.53, 4.3], "600 K": [0.003, 0.03, 0.3, 2.5], "900 K": [0.0021, 0.021, 0.21, 1.8]}, "second": {"300 K": [0.0026, 0.026, 0.26, 2.3], "600 K": [0.0017, 0.017, 0.17, 1.5], "900 K": [0.0013, 0.013, 0.13, 1.1]}, "third": {"300 K": [0.0014, 0.014, 0.13, 1.1], "600 K": [0.00082, 0.0082, 0.081, 0.7], "900 K": [0.00062, 0.0062, 0.062, 0.56]}}, "fermi_level_below_the_valence_band_top_eV": {"300 K": [-0.17, -0.11, -0.05, 0.02], "600 K": [-0.39, -0.27, -0.15, -0.02], "900 K": [-0.61, -0.44, -0.26, -0.07]}, "conductivity_mass_in_electron_masses": {"300 K": [9.0, 9.0, 9.2, 11], "600 K": [15, 15, 16, 18], "900 K": [21, 21, 22, 24]}, "seebeck_mass_in_electron_masses": {"300 K": [6.2, 6.2, 6.1, 5.0], "600 K": [4.0, 3.9, 3.9, 3.3], "900 K": [3.3, 3.3, 3.2, 3.0]}, "highest_power_factor_over_relaxation_time_1e10_W_per_m_K2_s": {"300 K": 5.2, "600 K": 4.2, "900 K": 4.3}, "doping_at_that_power_factor_per_cm3": {"300 K": 5e+20, "600 K": 6e+20, "900 K": 9e+20}, "seebeck_coefficient_at_that_power_factor_microvolt_per_K": {"300 K": 196, "600 K": 204, "900 K": 197}, "gap_of_these_bands_eV": 2.29}, "ground_state": {"method": "r²SCAN", "program": "dft", "energy_above_hull_meV_per_atom": 54, "magnetic_order": "none"}, "notes_on_the_results": {"notes": ["The holes are so heavy that they may hop rather than move in bands, which the calculation assumes.", "The bands are r²SCAN's, corrected by a fit to HSE06's own levels at 37 k-points. Near the edges the fit misses a point that is left out of it by about 5 meV, on average.", "The bands have a gap of 2.29 eV, against a gap of 1.25 eV in r²SCAN with spin–orbit coupling.", "Within 0.3 eV of their top, the valence bands have maxima at the zone-boundary point k = (0, 0.5, 0) (one valley), at the zone-boundary point k = (0, 0.5, 0) (one valley, 0.18 eV lower) and at Γ (one valley, 0.30 eV lower). Here k is in the reciprocal axes of the conventional cell. Valleys with a barrier of under 15 meV between them count as one.", "The remaining notes are on the crystal's structure and ground state.", "The crystal's relaxation began in space group P1 with 28 atoms in the primitive cell, and ended within 0.03 Å of the higher symmetry of space group P-1.", "Learned potentials relaxed some other structures of this formula and put them higher, and DFT didn't calculate them, so one may still be lower."]}, "run_times": {"this_property": ["r²SCAN+SOC single point with band energies, 6 runs (28 atoms, 36 k-points): from 69 s (bands at 44 k-points) to 2.2 min (bands at 43 k-points) on 16 vCPUs (Intel Xeon), summing to 9.3 min.", "Gaussian-process model of a hybrid's correction to the bands, 3 runs: 1 to 3 s each on 4 vCPUs (AMD EPYC), summing to 5 s.", "HSE06+SOC single point with band energies, 5 runs (28 atoms, 12 k-points, bands at 6 k-points, light settings): 3.3 to 4.2 min each on 32 vCPUs (Intel Xeon), summing to 19 min.", "BoltzTraP2, band interpolation and Boltzmann transport (28 atoms, 16 bands, 113 irreducible k-points): 5 s on 4 vCPUs (AMD EPYC).", "BoltzTraP2, band interpolation and search for valleys (28 atoms, 16 bands, 113 irreducible k-points): 2 s on 4 vCPUs (AMD EPYC).", "Together these used 13 vCPU-hours."]}}